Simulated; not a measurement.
{"formula": "Ba2Mn3Bi2O2", "space_group": "I4/mmm", "property": "relaxed structure and formation energy", "method": {"name": "r²SCAN", "program": "our DFT code", "known_error": "On magnetic metals in our tests, it missed measured formation enthalpies by 0.08 eV per atom and volumes by 2% on average. Its competing phases and elements may have used any of our builds. Put on one zero, their energies agreed within 0.13 meV per atom in nine of ten, but about one magnetic run in fifty ended in another state."}, "notes": ["A learned potential took the relaxation's first steps, and DFT finished it. No distortion of lower symmetry was looked for, except any that an order of spins or orbitals brings, so the crystal may be unstable against one.", "The values with spin–orbit coupling rest on a further run, with no atom moved and the spins started along c. All the others leave it out. In our tests on six compounds, our DFT code and VASP differed by 0.01 eV per atom on average in the coupling's effect on the formation energy.", "The hull is built from a list of measured and predicted phases of these elements, in the same method. Most of those were relaxed by a learned potential and then loosely by DFT, which in a few left the potential's cell as it was.", "In our tests the cohesive energies of 22 transition metals missed by 0.4 eV per atom on average, and a compound carries its elements' errors in proportion.", "Without spin–orbit coupling, which lowers free atoms of Tl, Pb, Bi and Po, the cohesive energy is too high.", "A label such as Mn1 counts that element's sites, in the structure's order.", "Our list of phases has no other structure of this formula, so none was compared.", "r²SCAN can give a metal moments that are too large, or that the real one lacks, and can choose the wrong order.", "r²SCAN's large moments on Mn made several metals' volumes over 5% too large in our tests."], "caution": "Some of these results are doubtful; see the notes after them.", "values": {"formation_energy_eV_per_atom": -1.368, "energy_above_hull_meV_per_atom": 34, "cohesive_energy_eV_per_atom": 4.04, "band_gap_eV": 0.0, "states_at_fermi_level_per_eV_per_atom": null, "unenhanced_sommerfeld_coefficient_mJ_per_K2_per_mol_of_atoms": null, "density_g_per_cm3": 7.19, "volume_Å3_per_atom": 22.81, "magnetic_order": "antiferromagnetic", "kind_of_order_is_decided_in_this_method": true, "net_moment_μB_per_formula_unit": 0.0, "formation_energy_with_spin_orbit_eV_per_atom": -1.352, "band_gap_with_spin_orbit_eV": 0.0, "states_at_fermi_level_with_spin_orbit_per_eV_per_atom": null, "dimensions_of_bonding": 3, "is_polar": false, "nearest_neighbours_Å": {"Mn–O": 2.19, "Ba–O": 2.78, "Mn–Bi": 2.81}, "neighbours": {"Ba": "4 O at 2.78 Å, 1 Ba at 3.43 Å, 4 Mn at 3.54 Å and 4 Bi at 3.62 Å", "Mn1": "4 O at 2.19 Å, 8 Ba at 3.54 Å and 2 Bi at 3.59 Å", "Mn2": "4 Bi at 2.81 Å and 4 Mn at 3.10 Å", "Bi": "5 Mn (4 at 2.81 and 1 at 3.59 Å) and 4 Ba at 3.62 Å", "O": "2 Mn at 2.19 Å (180° apart) and 4 Ba at 2.78 Å [OMn₂Ba₄ octahedron, angles 76 to 104°]"}, "lowest_mixture_of_other_formulas": [{"formula": "Ba2Mn2Bi2O", "space_group": "P6_3/mmc", "share_of_atoms": 0.778, "formation_energy_eV_per_atom": -1.257, "structure_is_from": "the Materials Project"}, {"formula": "MnO", "space_group": "I-4m2", "share_of_atoms": 0.222, "formation_energy_eV_per_atom": -1.911, "structure_is_from": "our own calculations"}], "energy_above_that_mixture_meV_per_atom": 34}, "structure": {"cell": {"a": 4.379, "c": 21.411}, "sites": [["Ba", "4e", 0, 0, 0.42], ["Mn", "2a", 0, 0, 0], ["Mn", "4d", 0, 0.5, 0.25], ["Bi", "4e", 0, 0, 0.1678], ["O", "4c", 0, 0.5, 0]], "relaxed_in": "r²SCAN", "before_relaxation": {"source": "a guess, made by putting other elements into a known structure and scaling its cell", "space_group": "I4/mmm", "cell": {"a": 4.516, "c": 21.697}, "sites": [["Ba", "4e", 0, 0, 0.4182], ["Mn", "2a", 0, 0, 0], ["Mn", "4d", 0, 0.5, 0.25], ["Bi", "4e", 0, 0, 0.1677], ["O", "4c", 0, 0.5, 0]]}}, "notes_on_the_results": {"notes": ["Through its 4 O, Ba shares a face with 1 Ba, edges with 4 Mn, and corners with 8 Ba (Ba–O–Ba 104 to 180°). Through its 4 O, Mn1 shares edges with 8 Ba, and corners with 4 Mn (Mn–O–Mn 180°). That count leaves out Bi.", "The formation energy is relative to bcc Ba, antiferromagnetic δ-Mn (lower in r²SCAN than its usual form), rhombohedral Bi and O₂ molecules.", "The MnO in the mixture lies 37 meV per atom below its usual form, which is in space group Fm-3m (COD 9006658).", "It has no gap, as the valence and conduction bands overlap, by at least 0.12 eV.", "With spin–orbit coupling it has no gap, as the valence and conduction bands overlap by at least 0.10 eV. Without it there is none, as they overlap by at least 0.12 eV. The two overlaps come from different k-points, so a change in them needn't all be the coupling's.", "Its bands, in r²SCAN, touch or overlap only slightly, and that functional can close a real gap.", "No value is given for the states at the Fermi level or the Sommerfeld coefficient, since the states vary too steeply with energy there for an average to describe them."]}, "run_times": {"relaxation_and_ground_state": ["The learned potential PET-OMat, first guess at the structure, which DFT may not use (9 atoms): 7 s on 4 vCPUs (Intel Xeon).", "Our DFT code, r²SCAN single point, 5 runs (spin-polarised): from 13 s (9 atoms, 64 k-points) to 25 s (18 atoms, 72 k-points, light settings) on 4 vCPUs (AMD EPYC), summing to 83 s.", "Our DFT code, r²SCAN single point, 7 runs (spin-polarised): from 9 s (18 atoms, 72 k-points, light settings) to 20 s (18 atoms, 252 k-points) on 16 vCPUs (AMD EPYC), summing to 90 s.", "Our DFT code, r²SCAN relaxation, 2 runs (spin-polarised, 6 steps): 17 s (9 atoms, 243 k-points) and 41 s (18 atoms, 98 k-points) on 16 vCPUs (AMD EPYC).", "Our DFT code, r²SCAN single point with band energies, 3 runs (18 atoms, 252 k-points, spin-polarised): from 19 s (bands at 14 k-points) to 47 s (bands at 129 k-points) on 16 vCPUs (AMD EPYC), summing to 92 s.", "Our DFT code, r²SCAN single point with density of states (18 atoms, 50 k-points, 400-point k-mesh for the density of states, spin-polarised): 27 s on 16 vCPUs (AMD EPYC).", "Our DFT code, r²SCAN+SOC single point with density of states (18 atoms, 50 k-points, 400-point k-mesh for the density of states): 1.9 min on 16 vCPUs (AMD EPYC).", "Our DFT code, r²SCAN+SOC single point with band energies (18 atoms, 50 k-points, bands at 14 k-points): 52 s on 16 vCPUs (AMD EPYC).", "Together these used 2.0 vCPU-hours."]}}